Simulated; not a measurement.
{"formula": "AgB2S4O16", "space_group": "P-1", "property": "lattice thermal conductivity", "of": {"temperature_K": 300}, "method": {"name": "the phonons' Boltzmann equation with three-phonon, four-phonon and isotope scattering but none by spins, and wave-like tunnelling between branches, on forces from r²SCAN", "program": "The DFT code, phono3py 4.13 and FourPhonon 1.3, with our own scripts for the force constants", "known_error": "In our tests near 300 K, some in PBEsol, crystals that were too anharmonic for this method or had imaginary modes came out at 0.3 to 4 times the measured value."}, "notes": ["The crystal is taken as perfectly ordered, and any mixing of its elements on one kind of site, as in a solid solution, would usually lower the conductivity, and greatly if their masses differ widely.", "The forces are those of the ferromagnetic state that was calculated, at 0 K. Heat that the spins carry is left out, and so is their scattering of phonons. That scattering would lower the lattice's part, above all where the spins are disordered. In our test at 300 K, MnF₂, MnO and MnTe, and NiO and Fe₂O₃ with a U, came out at 0.7 to 1.4 times their measured conductivities, but Cr₂O₃ at 3.4 times.", "An element's sites are numbered in the order in which the structure lists them.", "Wavevectors q are in the reciprocal axes of the conventional cell.", "The remaining notes are on the crystal's structure and ground state.", "r²SCAN can choose the wrong magnetic order, or give one to a crystal that really has none."], "caution": "Some of these results are doubtful; see the notes after them.", "structure": {"cell": {"a": 5.533, "b": 7.157, "c": 8.347, "alpha": 74.27, "beta": 69.74, "gamma": 85.89}, "sites": [["Ag", "1a", 0, 0, 0], ["B", "2i", 0.1031, 0.2705, 0.4766], ["S", "2i", 0.0865, 0.4361, 0.7351], ["S", "2i", 0.2686, 0.9943, 0.2981], ["O", "2i", 0.0804, 0.0784, 0.2137], ["O", "2i", 0.0769, 0.7063, 0.1082], ["O", "2i", 0.1152, 0.4334, 0.3237], ["O", "2i", 0.1668, 0.7965, 0.429], ["O", "2i", 0.2174, 0.3328, 0.5888], ["O", "2i", 0.2772, 0.5375, 0.7574], ["O", "2i", 0.2793, 0.1198, 0.4172], ["O", "2i", 0.478, 0.0326, 0.8117]], "relaxed_in": "r²SCAN", "starting_structure": "a guess, made by putting other elements into another crystal's structure, and relaxing or resizing it with learned potentials"}, "values": {"conductivity_W_per_m_K": null}, "ground_state": {"method": "r²SCAN", "program": "dft", "energy_above_hull_meV_per_atom": 0, "magnetic_order": "ferromagnetic", "kind_of_order_is_decided_in_this_method": false}, "notes_on_the_results": {"notes": ["The conductivity isn't settled, since the calculation gives its phonons a mean width of 12.3% of their frequencies, which is too wide for the method, whose limit is 8%. That width may be the method's error, since the crystal has stiff bonds, with phonons up to 1398 cm⁻¹, and where such bonds swing, as in a molecular ion, this method can overstate four-phonon scattering. Without four-phonon scattering, whose calculated rates are unsure once they are so high, the mean width would be 3.0%. The fitted force constants give no imaginary phonon.", "The solution itself came to 1.02 W/(m K), as a mean over directions. That and the figures below may be far off, and count as no values. In our tests, crystals that were too anharmonic mostly came out at 0.4 to 0.9 times their measured conductivities, but CuI at 4 times. The force constants were fitted to the forces in 142 randomly displaced supercells, with Born charges found by perturbation theory with PBEsol+U, on the crystal as relaxed in that, with a U of 5 eV on Ag.", "By direction, the solution came to 0.59 W/(m K) along a, 1.49 along b and 1.03 along c, and its principal values are 0.54, 1.01 and 1.49. The lowest lies 5° from the normal to b and c.", "The heat capacity is 1.87 MJ/(m³ K). In displacements as large as classical thermal motion's, the cubic forces are 13% of the harmonic ones. The strongest bonds set that figure, which says little of a loosely held atom. Over all the modes, most of which carry little heat, the phonons' widths are on average 12.3% of their frequencies, and would be 3.0% without four-phonon scattering. Four-phonon collisions make 37% of the scattering of those that carry the heat.", "Half of the heat is carried by phonons below 67 cm⁻¹, and nine tenths below 631, in a spectrum that reaches 1398 and whose widest gap runs from 1194 to 1340. Half is carried by free paths of over 1.7 nm, in modes that hold 2.5% of the heat capacity. Half is carried by phonons that are faster than 2.1 km/s, and half by those that live longer than 0.80 ps. These medians follow whichever modes still carry the heat, so more scattering can raise them. Those figures are of the mean over directions. In the worst one, half of the heat is carried by modes that hold 0.25% of the heat capacity, and the carriers' velocities have a median component that way of 1.4 km/s, and their lifetimes a median of 2.8 ps. In the best, those are 3.9%, 1.8 km/s and 0.64 ps.", "By frequency, in steps of 100 cm⁻¹ from zero, the shares of the heat are 52, 12, 11, 6, 1, 5, 7 and 0%, with 5% above 800. By branch, counted from the lowest at each wavevector, the first 6 carry 20, 16, 13, 1, 0 and 0%, and the other 63 together 49%.", "These are the 8 modes with the largest shares of the heat on this mesh of 245 wavevectors, each with its number of equivalent wavevectors, its frequency, speed and lifetime, and their joint share: branch 2 at q = (1/7, 0, −2/35), ×2, 18 cm⁻¹, 2.1 km/s, 20 ps, 3.6%; branch 3 at q = (1/7, 0, 1/7), ×2, 36 cm⁻¹, 5.0 km/s, 3.2 ps, 3.4%; branch 3 at q = (0, 0, 1/5), ×2, 37 cm⁻¹, 4.0 km/s, 4.1 ps, 2.5%; branch 1 at q = (1/7, 0, −2/35), ×2, 12 cm⁻¹, 2.0 km/s, 13 ps, 2.3%; branch 3 at q = (0, 1/7, 0), ×2, 39 cm⁻¹, 5.1 km/s, 2.4 ps, 1.9%; branch 3 at q = (1/7, 1/7, 1/7), ×2, 31 cm⁻¹, 3.5 km/s, 3.9 ps, 1.8%; branch 1 at q = (0, 1/7, 0), ×2, 10 cm⁻¹, 2.1 km/s, 12 ps, 1.7%; branch 1 at q = (1/7, 0, 1/7), ×2, 17 cm⁻¹, 2.3 km/s, 6.7 ps, 1.6%. The modes nearest Γ also stand for the longer waves that the mesh misses, so their shares, and those of the lowest frequencies, depend on the mesh. The four-phonon rates are sampled at random, so the lifetime and share of a mode that is scattered mostly that way can be far off.", "It would be 61% higher without four-phonon scattering, 1% higher with one isotope of each element, and the same by relaxation times. Tunnelling between modes gives 48% of it, or 0.49 W/(m K), which is left out of the shares of the heat above. Our own correction for the longest sound waves, which phono3py's mesh samples poorly, gives 7% of the conductivity. In grains of 100 nm, whose walls scatter every phonon, it is 0.98 W/(m K), or 96% as much. That includes 0.49 W/(m K) of tunnelling, which was calculated again with the walls' scattering added to the modes' widths. Of the heat in those grains, tunnelling aside, half is carried below 109 cm⁻¹ and nine tenths below 633, and the lowest three branches carry 46%. With tunnelling, the conductivity within such a grain is 0.57 W/(m K) along a, 1.46 along b and 0.98 along c. Tunnelling isn't calculated again for the mean values without four-phonon scattering and with one isotope of each element, but is held at 0.49 W/(m K).", "By the fitted force constants, the lowest optical mode at Γ is 56 cm⁻¹, with 81% of its kinetic energy on O (35% on O6 and 34% on O2) and 19% on S (17% on S1); and the lowest mode of the waves that double the cell, at q = (1/2, 0, 0), is 14 cm⁻¹, with 49% of its kinetic energy on O, 25% on S (13% on S1 and 12% on S2) and 22% on Ag. Under 40 cm⁻¹ the fit can be off by tens of cm⁻¹, and can hide a weak instability. A mode can be low because its atoms are heavy, so these shares needn't show which atom is held most loosely.", "At 300 K its phonons are strongly damped. Heat then also shifts their frequencies, which is left out, and can change the value by a third or more. The widths and the four-phonon share may be too high, and the conductivity too low, since the crystal has stiff bonds, with phonons up to 1398 cm⁻¹, and where such bonds swing, as in a molecular ion, this method can overstate four-phonon scattering.", "In its harmonic spectrum, by frozen waves, a mode at Γ or on the zone's boundary is too soft, beside the calculation's noise, to be sure of its frequency or that it's real.", "The remaining notes are on the crystal's structure and ground state.", "The magnetic order is undecided, since the lowest states are too close to rank with confidence.", "The gap depends on the order: in r²SCAN and on the same k-points, another state, with opposed spins and no net moment, has a gap that is 0.06 eV wider.", "Without a U, the gap in r²SCAN of a compound with moments on an open d shell can be several times too narrow."]}, "run_times": {"this_property": ["Drawing of randomly displaced supercells: 4 s on 4 vCPUs (AMD EPYC).", "r²SCAN single point, 146 runs (spin-polarised): from 11 s (69 atoms, 6 k-points) to 67 s (115 atoms, 2×2×2 k-mesh) on 16 vCPUs (AMD EPYC), summing to 68 min.", "PBEsol+U single point, 4 runs (23 atoms, spin-polarised): from 14 s (24 k-points, light settings) to 19 s (36 k-points) on 4 vCPUs (AMD EPYC), summing to 64 s.", "PBEsol+U single point (23 atoms, 192 k-points, spin-polarised): 23 s on 16 vCPUs (AMD EPYC).", "PBEsol+U search for the lowest filling of the orbitals, 2 runs (23 atoms, 12 k-points, spin-polarised, light settings): 8 to 15 s each on 4 vCPUs (AMD EPYC).", "PBEsol+U relaxation, 3 runs (23 atoms, spin-polarised): from 29 s (140 k-points, 2 steps) to 41 s (60 k-points, 9 steps) on 16 vCPUs (AMD EPYC), summing to 1.8 min.", "PBEsol+U single point with band energies, 2 runs (23 atoms, 140 k-points, spin-polarised): 26 s (bands at 38 k-points) and 37 s (bands at 248 k-points) on 16 vCPUs (AMD EPYC).", "PBEsol+U DFPT permittivity and Born charges with their ground state (23 atoms, 84 k-points, further k-points of its own for the field's response, spin-polarised): 1.9 min on 16 vCPUs (AMD EPYC).", "phono3py and FourPhonon, phonon Boltzmann transport with three-phonon scattering and randomly sampled four-phonon processes, after a fit of force constants to given forces (23 atoms, 245 three-phonon q-points): 27 min on 16 vCPUs (AMD EPYC).", "Together these used 27 vCPU-hours."]}}